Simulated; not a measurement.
{"property": "capture of carriers at a defect's level", "host": "4H-SiC", "formula": "SiC", "space_group": "P6_3mc", "defect": "C on a site of Si next to an interstitial H", "symbol": "C_Si–H_i", "level": "(+1/0)", "lies_on": "the hexagonal site of Si", "series": ["Capture at the levels of C_Si–H_i in 4H-SiC", "Capture at the (+1/0) level of C_Si in 4H-SiC, alone and with a neighbouring defect", "Capture at the (+1/0) level of H_i in 4H-SiC, alone and with a neighbouring defect"], "method": "Every value is calculated by DFT, and not measured, in our plane-wave PAW DFT code. Each is under its method's name: the screened hybrid HSE06; DD-r²SCAN, which is r²SCAN with a share of 1/ε∞ = 0.151 of unscreened exact exchange; the middle-range hybrid HISS; or plain r²SCAN, whose gap is too narrow. The cell has 160 sites, on r²SCAN's lattice, with a shifted 2×2×2 k-mesh and smooth cutoffs centred on 480 eV (HSE06 and HISS) and 510 eV (DD-r²SCAN and r²SCAN). Each charge's start came from a search of many sites, shapes and spins in r²SCAN and HSE06, on an earlier build. HSE06 relaxed those starts. To find two states that a downhill path joins, one charge's structure is then given the other charge and relaxed. Each method relaxed both states at those spins, and followed each along the line through the minima, with closed shells kept unpolarised. Lower electronic states were searched for at both minima's structures, and not at the other points. The points take a looser SCF tolerance than the default, which moved a test's energy by under 0.2 meV. Where the carrier leaves its orbital on the defect, the difference of the two curves is extended as a straight line. Levels have Kumagai and Oba's correction (Phys. Rev. B 89, 195205), and count from that method's own band edges. The ions beyond the cell are added, as a second vibration that a point charge displaces, to the relaxation energies, Huang–Rhys factors, light, barriers and cross-sections. Cross-sections follow Alkauskas, Yan and Van de Walle (Phys. Rev. B 90, 075202), on each method's anharmonic curves. All take HSE06's electron–phonon coupling with the bands within 26 meV of the edge, uncorrected for the cell's charge, and a point charge's Sommerfeld factor at HSE06's harmonic mean mass. That analysis is by our own code. There is no spin–orbit coupling, dispersion term, vibrational entropy or narrowing of the gap by vibrations.", "lab_check": {"result": "This kind missed most of the marks that were set before it was compared with measurements. Only its levels passed. The figures are HSE06's, mostly for Si, Ge and GaN, and no gate oxide or silicon nitride was checked.", "levels": "Passed in HSE06 and DD-r²SCAN, and missed in the other two. 55 of 57 were found, and missed by 0.13 eV on average (10% of the gap), and by up to 0.67. DD-r²SCAN's missed by 0.13, HISS's by 0.18 and r²SCAN's by 0.28. Differences within a host missed by 0.14 eV, which is 90% of their mean size, though those over 0.2 eV had the right sign in 93% of pairs. The only three in oxides (Ga₂O₃ and ZnO) were all about 0.4 eV too shallow (34 to 71% of their depth). HSE06's gaps of GaN and AlN are 8% too narrow, and the other hybrids' 5 to 16% too wide. Oxides' gaps may be further off.", "relaxation_energies": "Missed. 20 were too large by 0.17 eV on average (53% of the measured mean), as an offset and not a factor, and the other hybrids' were larger still. In GaN about 0.07 eV of that comes from how the measured ones are defined. Changes within a host were good to 28%, and those over 0.1 eV had the right sign in 96% of pairs. Ten phonon energies were 37% too low, largely as they leave out the ions beyond the cell.", "light": "Missed. All 16 energies were too low, by 0.45 eV on average (17%; DD-r²SCAN's missed by 12% and HISS's by 11%) and by up to 1.3 in ZnO, though changes over 0.2 eV within a host all had the right sign. Ten widths in GaN were within 11% on average, but their order was unreliable.", "cross_sections": "Missed badly. 30 of 44 got a value. The 16 that release under three times their relaxation energy were off by a median factor of 10, and by up to 10⁵. The other 14 were off by a median factor of about 6,000, and by up to 10¹⁰ or more, nearly all too low, as were all 7 at attractive centres.", "barriers": "Missed. The cross-sections' own had a value for only 11, which missed by 0.02 eV on average, or as much as their size. Of the 16 classical barriers on the curves, 8 were under 0.1 eV, and the rest were 0.12 to 2.3 eV. So a high barrier or a small cross-section here doesn't show that the real capture is slow."}, "known_error": "A random sample, of 69 levels of 25 defects, was repeated in HSE06 in a cell about twice as large, at one k-point. In gaps over 2 eV the levels moved by 0.3% of the gap on average, the relaxation energies by 1.5% of their mean and the barriers by 5% of theirs. In narrower gaps those were 1.3%, 7% and 27%, the last mostly in a few cases. Cross-sections typically moved under twofold, but at worst by over 10⁵ (in Ge). By the later, fuller set of those repeats, about one in nine distances between the minima, and one in seven Huang–Rhys factors, moved by 10% or more. Searching 26 crossings in all coordinates changed their barriers by about 20% of their mean, and lowered 5 by over 0.1 eV. In a small cell, VASP's HSE06 repeated 172 sums of the two relaxation energies to 0.3% of their mean in the wider gaps, and to 0.5% in the narrower. In one more it ended in another electronic state, and was 55% higher. A barrier that rests on an extended curve is rough. Searching 61 defects again, with three times the random moves, found a lower state at 7 of their 183 stable charges (4%).", "definitions": "Q is the mass-weighted distance along the straight line from the higher charge's minimum (x = 0) to the lower's (x = 1). A charge's relaxation energy is its energy at the other's structure above its own minimum. Its phonon energy is from the cell's curvature along Q about that minimum, and its Huang–Rhys factor counts the phonons in its relaxation. A barrier on the curves is the least classical energy at which the two states meet, with the carrier at its band's edge. Tunnelling or a crossing off the line can make a real activation energy far lower, and a repulsive centre's field adds to it. Marcus's is (released − λ)²/4λ, for the mean relaxation energy λ, where the two are within twofold. A capture is inverted if it releases more than the final charge's relaxation energy. Light's energies are vertical ones, between the level and that band's edge. They're given where they lie in the gap and both charges keep the carrier on the defect, and don't show that it glows. A width is at half height, for a Gaussian. It takes one vibration along the line for all those in the cell, and so is narrower than they would give wherever soft and stiff ones both take part. A cross-section is for direct capture by many phonons alone, into one final structure, and is the coefficient over √(3kT/m), with the density-of-states mass. It leaves out capture through excited or hydrogen-like states, other vibrations, Auger capture and light, so a real one can be far larger. The carrier is taken to be in its band, though many oxides trap holes by themselves. A host's atom between the sites, with an empty site beside it, has sometimes just swung aside by about 1 Å, with its bonds whole. A small v is a vacancy.", "notes_with_values_in_HSE06_unless_they_name_another_method": ["Some of these results are doubtful; see the notes after them."], "band_gap_eV": {"HSE06": 3.14, "DD-r²SCAN": 3.5, "HISS": 3.68, "r²SCAN": 2.61}, "level_above_valence_band_eV": {"HSE06": 1.44, "DD-r²SCAN": 1.5, "HISS": 1.63, "r²SCAN": 1.06}, "distance_between_the_minima_u½Å": {"HSE06": 0.58, "DD-r²SCAN": 0.59, "HISS": 0.61, "r²SCAN": 0.57}, "longest_move_of_an_atom_Å": {"HSE06": 0.05, "DD-r²SCAN": 0.06, "HISS": 0.06, "r²SCAN": 0.05}, "part_of_each_relaxation_energy_from_ions_beyond_the_cell_eV": 0.09, "states": [{"charge": 1, "net_spin_μB": 0, "structure_in_HSE06": "One C lies 0.56 Å from a 4-fold site of Si, with 3 C at 1.52 to 1.53 Å and 1 H at 1.64 Å. One H lies between the sites, with 1 C at 1.08 Å. Those two atoms are 1.64 Å apart.", "relaxation_energy_eV": {"HSE06": 0.34, "DD-r²SCAN": 0.35, "HISS": 0.38, "r²SCAN": 0.32}, "phonon_energy_meV": {"HSE06": 79, "DD-r²SCAN": 80, "HISS": 82, "r²SCAN": 78}, "Huang_Rhys_factor": {"HSE06": 3.9, "DD-r²SCAN": 4.1, "HISS": 4.3, "r²SCAN": 3.7}}, {"charge": 0, "net_spin_μB": 1, "structure_in_HSE06": "One C lies 0.60 Å from a 4-fold site of Si, with 3 C at 1.57 Å and 1 H at 1.64 Å. One H lies between the sites, with 1 C at 1.09 Å. Those two atoms are 1.64 Å apart.", "relaxation_energy_eV": {"HSE06": 0.33, "DD-r²SCAN": 0.34, "HISS": 0.37, "r²SCAN": 0.31}, "phonon_energy_meV": {"HSE06": 77, "DD-r²SCAN": 78, "HISS": 80, "r²SCAN": 76}, "Huang_Rhys_factor": {"HSE06": 3.8, "DD-r²SCAN": 4.0, "HISS": 4.3, "r²SCAN": 3.7}}], "electron_capture": {"reaction": "C_Si–H_i(+1) + e⁻ → C_Si–H_i(0)", "centre": "attractive", "energy_released_eV": {"HSE06": 1.7, "DD-r²SCAN": 2.01, "HISS": 2.05, "r²SCAN": 1.55}, "barrier_on_the_curves_eV": {"DD-r²SCAN": "over 2.5"}, "Marcus's_barrier_eV": {"HSE06": 1.38, "DD-r²SCAN": 1.97, "HISS": 1.85, "r²SCAN": 1.2}, "emitted_light_eV": {"HSE06": 1.37, "DD-r²SCAN": 1.66, "HISS": 1.68, "r²SCAN": 1.24}, "its_width_at_0_K_eV": {"HSE06": 0.4, "DD-r²SCAN": 0.41, "HISS": 0.43, "r²SCAN": 0.39}, "absorbed_light_that_frees_the_carrier_eV": {"HSE06": 2.04, "DD-r²SCAN": 2.36, "HISS": 2.43, "r²SCAN": 1.87}, "doubts_on_the_cross_section": "In HSE06 the capture releases over three times its relaxation energy, where one vibration gives far too little, and other routes usually take over. An attractive centre often captures much faster through its hydrogen-like states.", "direct_multiphonon_cross_section_at_300_K_cm²": {"HSE06": 8e-21, "DD-r²SCAN": 5.6e-23, "HISS": 1e-22, "r²SCAN": 4.7e-20}, "its_range_among_the_hybrids_in_decades": 2.2, "in_HSE06": {"coupling_eV_per_u½Å": 0.049, "coupling_taken_at": "C_Si–H_i(0)", "Sommerfeld_factor_at_300_K": 9.5, "coefficient_at_300_K_cm³_per_s": 1.6e-13, "cross_section_cm²": {"150 K": 1.1e-20, "450 K": 1.1e-20}, "its_activation_energy_near_300_K_eV": 0.01}}, "hole_capture": {"reaction": "C_Si–H_i(0) + h⁺ → C_Si–H_i(+1)", "centre": "neutral", "energy_released_eV": {"HSE06": 1.44, "DD-r²SCAN": 1.5, "HISS": 1.63, "r²SCAN": 1.06}, "Marcus's_barrier_eV": {"HSE06": 0.92, "DD-r²SCAN": 0.95, "HISS": 1.04, "r²SCAN": 0.43}, "emitted_light_eV": {"HSE06": 1.1, "DD-r²SCAN": 1.14, "HISS": 1.25, "r²SCAN": 0.74}, "its_width_at_0_K_eV": {"HSE06": 0.41, "DD-r²SCAN": 0.42, "HISS": 0.44, "r²SCAN": 0.4}, "absorbed_light_that_frees_the_carrier_eV": {"HSE06": 1.77, "DD-r²SCAN": 1.84, "HISS": 2.0, "r²SCAN": 1.37}, "doubts_on_the_cross_section": "In HSE06 the capture releases over three times its relaxation energy, where one vibration gives far too little, and other routes usually take over.", "direct_multiphonon_cross_section_at_300_K_cm²": {"HSE06": 6.4e-21, "DD-r²SCAN": 4.3e-21, "HISS": 1.7e-21, "r²SCAN": 6e-19}, "its_range_among_the_hybrids_in_decades": 0.6, "in_HSE06": {"coupling_eV_per_u½Å": 0.0074, "coupling_taken_at": "C_Si–H_i(+1)", "Sommerfeld_factor_at_300_K": 1.0, "coefficient_at_300_K_cm³_per_s": 5.8e-14, "cross_section_cm²": {"150 K": 6.6e-21, "450 K": 1e-20}, "its_activation_energy_near_300_K_eV": 0.02}}, "agreement_between_methods": {"the_level_lies": {"in the gap's lower half": "HSE06, DD-r²SCAN, HISS and r²SCAN"}, "the_lower_barrier_on_the_curves_is": {"the hole's": "HSE06, DD-r²SCAN, HISS and r²SCAN"}, "the_electron's_capture_is": {"inverted": "HSE06, DD-r²SCAN, HISS and r²SCAN"}, "the_hole's_capture_is": {"inverted": "HSE06, DD-r²SCAN, HISS and r²SCAN"}, "range_of_λ_among_the_hybrids_as_percent_of_its_mean": 12}, "atoms_in_HSE06": {"orbital_that_takes_the_carrier": "By Löwdin's projections at x = 0.5 and one k-point, which can make like atoms differ, it has 46% on C1 (mostly p), 6% on C2 (mostly p) and 5% on Si6 (mostly p), and 3% on the half of the atoms that is furthest from the defect.", "bonds_and_near_distances_that_change_most_Å_from_+1_to_0": ["Si4–C3 1.955 → 1.895", "C4–Si5 1.957 → 1.898", "C5–Si6 2.049 → 1.996", "C1–C3 1.521 → 1.570", "C4–C1 1.524 → 1.571", "Si7–C3 1.983 → 1.947"], "columns": "atom | place at x = 0, in Å from the defect's middle | move to x = 1, in Å | moments at x = 0 and 1, in μB | Bader charges likewise", "nearest_atoms": ["C1 | 0.00 -0.77 0.28 | 0.00 -0.04 0.02 | 0.00 0.44 | 0.00 -0.10", "H1 | 0.00 0.77 -0.28 | 0.01 -0.03 0.02 | 0.00 0.02 | 0.02 0.09", "C2 | 0.00 1.79 -0.62 | 0.00 -0.02 0.01 | 0.00 0.05 | -2.18 -2.27", "C3 | 1.32 -1.09 -0.41 | 0.04 -0.03 -0.01 | 0.00 0.04 | -1.88 -2.05", "C4 | -1.32 -1.10 -0.41 | -0.04 -0.03 -0.01 | 0.00 0.04 | -1.89 -2.05", "C5 | 0.00 -0.40 1.76 | 0.00 0.02 0.04 | 0.00 0.03 | -1.89 -2.02", "Si1 | 0.00 1.61 -2.46 | 0.00 -0.01 0.01 | 0.00 0.01 | 2.89 2.88", "Si2 | -1.56 2.50 0.08 | 0.01 -0.01 0.00 | 0.00 0.01 | 2.88 2.88", "Si3 | 1.56 2.50 0.08 | -0.01 -0.01 0.00 | 0.00 0.01 | 2.88 2.88", "Si4 | 1.52 -2.96 0.13 | 0.00 0.03 -0.01 | 0.00 0.04 | 2.83 2.85", "Si5 | -1.52 -2.97 0.13 | 0.00 0.03 -0.01 | 0.00 0.04 | 2.83 2.84", "Si6 | 0.00 1.50 2.52 | 0.00 -0.02 -0.01 | 0.00 0.03 | 2.79 2.78", "Si7 | 3.01 -0.22 0.14 | -0.01 -0.01 -0.01 | 0.00 0.02 | 2.81 2.81"]}, "curves_in_HSE06": {"columns": "x | Q in u½Å | the cell's energy in eV above its own minimum, of C_Si–H_i(+1) | of C_Si–H_i(0). Brackets mark a point that the curve leaves out, as one charge's electrons are changing their state there or before it, and a dash one that wasn't obtained.", "points": ["-3.15 | -1.83 | 2.605 | 4.099", "-2.33 | -1.35 | 1.404 | 2.634", "-1.53 | -0.89 | 0.603 | 1.529", "-0.74 | -0.43 | 0.141 | 0.729", "0.00 | 0.00 | 0.000 | 0.241", "0.25 | 0.15 | 0.016 | 0.136", "0.50 | 0.29 | 0.063 | 0.060", "0.75 | 0.44 | 0.142 | 0.015", "1.00 | 0.58 | 0.252 | 0.000", "1.76 | 1.02 | 0.776 | 0.142", "2.56 | 1.49 | 1.636 | 0.604", "3.37 | 1.96 | 2.818 | 1.405", "4.21 | 2.45 | 4.373 | 2.607"]}, "host_crystal": {"primitive_cell_Å": ["3.0779 0.0000 0.0000", "-1.5390 2.6655 0.0000", "0.0000 0.0000 10.0772"], "supercell_matrix": [[0, 4, 0], [2, -1, -1], [-5, -2, 0]], "nearest_image_Å": 12.3, "means_over_directions_in_r²SCAN": {"optical_permittivity": 6.64, "static_permittivity": 10.0, "mean_longitudinal_optical_phonon_meV": 121}, "masses_of_one_band_and_valley_in_HSE06": {"electron": {"density_of_states": 0.35, "harmonic_mean": 0.34}, "hole": {"density_of_states": 1.6, "harmonic_mean": 0.68}}}, "notes_on_the_results": {"notes_with_values_in_HSE06_unless_they_name_another_method": ["This C_Si–H_i(+1) lies 0.06 eV above the lowest that was found at that charge, which lies on the quasi-cubic site of Si. The level between the two charges' lowest states, which needs a change of site, is at 1.50 eV from the valence band's edge."]}, "run_times": ["HSE06 relaxation and search for lower electronic states in our DFT code, 3 runs (161 atoms): 21 to 28 s each on one H200.", "HSE06 in our DFT code: both charges' relaxations, the points of both curves, and the searches for lower electronic states (161 atoms): 165 s on one H200.", "HSE06 relaxation of the perfect supercell, and band edges in the primitive cell, in our DFT code (160 atoms): 14 s on one H200.", "HSE06 electron–phonon couplings with the band edges in our DFT code (161 atoms): 127 s on one H200.", "DD-r²SCAN in our DFT code: both charges' relaxations, the points of both curves, and the searches for lower electronic states (161 atoms): 238 s on one H200.", "DD-r²SCAN relaxation of the perfect supercell, and band edges in the primitive cell, in our DFT code (160 atoms): 15 s on one H200.", "HISS in our DFT code: both charges' relaxations, the points of both curves, and the searches for lower electronic states (161 atoms): 254 s on one H200.", "HISS relaxation of the perfect supercell, and band edges in the primitive cell, in our DFT code (160 atoms): 38 s on one H200.", "r²SCAN in our DFT code: both charges' relaxations, the points of both curves, and the searches for lower electronic states (161 atoms): 1,188 s on 32 vCPUs (Intel Xeon).", "r²SCAN relaxation of the perfect supercell, and band edges in the primitive cell, in our DFT code (160 atoms): 17 s on 32 vCPUs (AMD EPYC)."]}